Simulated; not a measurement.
{"material": "amorphous SiO₂/largely crystalline HfO₂ with an oxide layer of Ac, at 3.6×10¹⁴ cations/cm²", "family": "thinner and thicker dipole layers between amorphous silica and largely crystalline hafnia", "design": {"dopant": "Ac", "codopant": null, "share": 50, "cations": 4}, "added_cations_1e14_per_cm2": {"Ac": 3.63}, "method": "Learned potentials made this structure. NEP89 quenched the two films, and PET-MAD relaxed them, and then, with every mass set to 25 u, melted the middle of the stack at 5000 K, held it at 3200 K for 4.5 ps, cooled it to 1400 K in 9 ps and then to 100 K, and relaxed it. r²SCAN at 500 eV (PAW, Γ point, dipole correction) then relaxed it for up to 12 steps, towards 0.12 eV/Å. Atoms tagged 0 stayed where the potentials put them, and those tagged 2 moved as one body. The undoped stacks' and crystalline oxides' values were calculated beforehand in the DFT code, with the same PAW files. A threshold shift is the vacuum step of a blank, which is the same stack with a layer of HfO₂, less this stack's. The blank's layer has as many cations as this one. What HSE06 adds to the blank is taken from a blank with eight. No cell was tested for whether bonds still join the silica to the hafnia.", "check_against_measurements": "At this dose the method failed its check. With La, Al and Y, mean shifts from the blank were 0.165 V off, where predicting no shift gives 0.166, though the three came out in the measured order. From the stack with no layer, which wasn't the check's zero, they were 0.05 V off. The measured values were interpolated or scaled from other doses, and the other elements and quantities are unchecked at this one. No measured shift was compared for Ac.", "limits": "There is no silicon channel, gate metal or fixed charge, and the layer was put at the interface by hand. The potentials have no explicit long-range electrostatics. PET-MAD's energies favour large dipoles more than r²SCAN's do, so it probably exaggerates differences between layers. The slab's free faces can set its gap. The melt's height is fixed by an assumed volume for each oxide, which the added thickness mostly repeats.", "note": "This is one small glass. Its step scatters from glass to glass by 0.6 to 1.2 V, depending on the layer, so only the mean of many is a prediction. A state's shares are as the DFT code divides it among the atoms, and another division would give other shares.", "zero_of_the_shifts": "The blank only adds HfO₂ to HfO₂, which should shift nothing, yet its vacuum step lies 0.21 ± 0.05 V from that of the stack with no layer, for an unknown cause. So the zero of these shifts is unsure by about that much, and those from the blank were mostly more negative than the measured ones.", "threshold_shift_of_all_cells_V": {"mean": -0.321, "standard_error": 0.074, "cells": 128, "mean_from_the_stack_with_no_layer": -0.108}, "r2SCAN": {"vacuum_step_hafnia_less_silica_eV": -1.158, "slab_gap_eV": 4.423, "highest_filled_state_shares": {"O": 0.95, "Si": 0.0, "Hf": 0.05, "Ac": 0.0}, "lowest_empty_state_shares": {"O": 0.46, "Si": 0.0, "Hf": 0.52, "Ac": 0.02}, "threshold_shift_V": -0.724, "largest_force_left_eV_per_angstrom": 0.107, "dopants": {"Ac": {"effective_coordination_number": 5.43, "oxygen_bond_angstrom": 2.547, "share_of_its_oxygens_on_Si": 0.63, "share_of_its_oxygens_on_Hf": 0.47}}, "Si_O_Si_bridges": 42, "oxygens_on_one_Si": 12, "O_O_bonds": 0}, "structure_from_the_learned_potentials": {"cell_angstrom": [10.5, 10.5, 28.0], "elements": "O O Si O O O O Si O O O Si O O O Si O Si Si O O O O O O O Si O Si Si O O O Si O O Si O Si O Si O O O O Si O O Si O Si O O O O Si O O Si O O Si Si O O Si Si O Si Si O O O Hf O Hf O Hf Hf Hf Hf Hf O O O O O Hf O O O O O O O Hf O Hf O Hf O Hf O O Hf O Hf O Hf O O O Hf O O O O Hf O O O O O Hf O Hf Hf O O O Hf O Hf O O O O Hf O Hf O O O O O O O Ac O Ac O Ac O Ac", "tags": "0111011001111001111101001101100101010000011001100000110001111011000011011112221212222212111212112221222111221211112221221212112112111111222221211111111111", "positions_angstrom": [[8.967, 6.445, 8.212], [0.639, 2.945, 12.639], [1.484, 4.134, 12.022], [4.728, 6.982, 9.695], [9.405, 0.626, 8.099], [8.511, 6.245, 12.691], [0.466, 8.388, 12.488], [9.169, 3.607, 6.344], [5.308, 5.463, 5.385], [6.668, 4.978, 11.376], [7.875, 0.283, 13.157], [8.036, 5.909, 11.198], [4.37, 8.311, 12.073], [7.286, 8.563, 7.976], [1.901, 3.538, 7.625], [1.753, 1.682, 15.207], [8.954, 0.51, 10.746], [2.072, 4.386, 9.004], [9.849, 10.43, 9.484], [3.252, 9.315, 9.82], [4.008, 9.13, 7.465], [3.672, 4.679, 9.145], [6.119, 5.39, 7.817], [0.86, 5.498, 8.886], [6.319, 0.433, 11.038], [9.279, 4.535, 17.065], [3.455, 10.267, 8.461], [7.596, 2.561, 11.945], [3.737, 7.941, 10.57], [6.698, 5.622, 6.266], [3.082, 10.198, 5.303], [0.835, 0.236, 9.906], [2.336, 0.606, 7.637], [7.727, 0.94, 11.69], [7.866, 4.524, 5.918], [0.573, 2.788, 15.484], [9.377, 0.523, 6.472], [7.292, 7.122, 5.91], [1.704, 3.716, 6.023], [3.676, 7.601, 5.17], [1.979, 0.696, 6.042], [2.361, 7.149, 10.947], [5.014, 6.457, 13.964], [3.804, 6.419, 7.349], [4.608, 0.813, 8.983], [3.857, 3.441, 13.792], [9.14, 5.014, 10.342], [8.884, 2.026, 6.019], [8.414, 7.812, 8.887], [9.402, 3.874, 7.929], [4.685, 5.792, 8.541], [0.396, 0.261, 5.894], [1.734, 3.703, 10.452], [0.812, 5.62, 12.357], [2.661, 4.949, 5.46], [9.754, 5.168, 8.834], [0.123, 4.007, 5.661], [3.85, 1.04, 11.594], [6.256, 3.464, 11.716], [2.503, 7.217, 13.583], [7.742, 7.243, 10.29], [7.172, 8.71, 6.342], [1.466, 7.152, 12.312], [5.438, 2.825, 10.477], [8.358, 9.813, 5.973], [4.127, 9.036, 5.849], [3.829, 6.07, 5.767], [2.122, 2.226, 5.466], [4.059, 7.683, 13.579], [4.996, 1.249, 10.5], [5.762, 9.239, 5.676], [9.587, 8.834, 9.28], [7.28, 3.981, 15.339], [7.339, 3.362, 17.288], [2.964, 4.258, 12.74], [3.898, 9.366, 21.296], [0.397, 5.485, 22.776], [2.145, 1.53, 22.399], [5.84, 5.477, 15.511], [7.394, 4.122, 21.306], [3.852, 8.515, 16.888], [2.147, 6.782, 22.404], [9.136, 5.533, 20.824], [7.398, 7.93, 22.83], [9.134, 0.282, 20.812], [0.396, 7.928, 22.826], [3.898, 9.528, 18.956], [0.396, 4.119, 21.301], [7.378, 10.078, 18.995], [5.585, 4.471, 17.287], [8.81, 1.924, 17.552], [5.649, 8.252, 21.015], [5.878, 1.88, 17.264], [2.145, 5.532, 20.82], [0.347, 4.307, 19.184], [0.559, 8.193, 17.362], [7.394, 2.677, 22.828], [7.396, 9.368, 21.296], [9.143, 3.006, 21.012], [9.046, 5.688, 18.799], [9.145, 8.252, 21.012], [0.395, 9.367, 21.297], [7.39, 0.235, 22.77], [3.833, 1.65, 18.831], [7.127, 8.139, 16.824], [10.471, 7.352, 15.652], [9.142, 1.532, 22.398], [5.644, 3.006, 21.014], [2.204, 0.393, 18.605], [5.647, 5.534, 20.822], [2.037, 4.165, 17.248], [4.189, 8.863, 14.76], [0.22, 3.117, 17.458], [3.033, 2.034, 14.15], [3.898, 0.232, 22.769], [2.148, 3.003, 21.009], [0.396, 2.676, 22.821], [9.29, 0.249, 18.618], [5.643, 0.283, 20.81], [3.896, 7.927, 22.826], [7.63, 4.215, 19.108], [2.146, 8.253, 21.012], [7.57, 6.612, 15.592], [5.648, 6.781, 22.408], [2.062, 9.562, 17.001], [3.945, 3.258, 17.473], [5.644, 1.528, 22.399], [5.336, 7.129, 16.761], [2.585, 7.089, 17.543], [0.388, 0.235, 22.768], [5.507, 0.395, 18.675], [0.545, 1.53, 18.642], [2.06, 5.531, 18.737], [0.314, 6.759, 18.706], [8.077, 7.295, 18.323], [0.489, 9.549, 19.143], [7.393, 5.486, 22.786], [9.145, 6.783, 22.408], [3.893, 2.675, 22.828], [3.896, 4.119, 21.303], [2.143, 0.28, 20.816], [3.692, 4.359, 19.142], [3.896, 5.485, 22.778], [5.519, 9.724, 16.993], [9.48, 9.514, 17.035], [1.058, 0.4, 14.51], [5.337, 3.202, 13.095], [9.449, 5.25, 14.556], [7.418, 9.374, 15.265], [5.853, 0.333, 14.586], [2.559, 1.598, 16.656], [9.644, 9.308, 14.33], [4.183, 4.018, 15.27], [1.608, 0.75, 11.973]]}, "structure_after_r2SCAN": {"cell_angstrom": [10.5, 10.5, 28.0], "elements": "O O Si O O O O Si O O O Si O O O Si O Si Si O O O O O O O Si O Si Si O O O Si O O Si O Si O Si O O O O Si O O Si O Si O O O O Si O O Si O O Si Si O O Si Si O Si Si O O O Hf O Hf O Hf Hf Hf Hf Hf O O O O O Hf O O O O O O O Hf O Hf O Hf O Hf O O Hf O Hf O Hf O O O Hf O O O O Hf O O O O O Hf O Hf Hf O O O Hf O Hf O O O O Hf O Hf O O O O O O O Ac O Ac O Ac O Ac", "tags": "0111011001111001111101001101100101010000011001100000110001111011000011011112221212222212111212112221222111221211112221221212112112111111222221211111111111", "positions_angstrom": [[8.967, 6.445, 8.212], [0.626, 2.836, 12.558], [1.514, 3.951, 11.889], [4.895, 7.004, 9.61], [9.405, 0.626, 8.099], [8.707, 6.402, 12.629], [0.74, 8.284, 12.118], [9.169, 3.607, 6.344], [5.308, 5.463, 5.385], [6.792, 4.975, 11.473], [7.884, 0.18, 12.971], [8.105, 5.958, 11.207], [4.475, 8.188, 11.985], [7.286, 8.563, 7.976], [1.901, 3.538, 7.625], [1.812, 1.332, 14.93], [9.283, 0.532, 10.788], [2.072, 4.38, 8.987], [9.973, 10.399, 9.425], [3.317, 9.292, 9.836], [4.008, 9.13, 7.465], [3.664, 4.708, 9.166], [6.119, 5.39, 7.817], [0.86, 5.498, 8.886], [6.672, 0.459, 10.616], [9.378, 4.133, 16.735], [3.455, 10.267, 8.461], [7.738, 2.544, 11.849], [3.854, 7.882, 10.482], [6.698, 5.622, 6.266], [3.082, 10.198, 5.303], [1.004, 0.102, 9.708], [2.336, 0.606, 7.637], [7.918, 0.934, 11.553], [7.866, 4.524, 5.918], [0.626, 2.412, 15.231], [9.377, 0.523, 6.472], [7.292, 7.122, 5.91], [1.704, 3.716, 6.023], [3.676, 7.601, 5.17], [1.979, 0.696, 6.042], [2.556, 6.94, 10.734], [5.139, 6.187, 13.735], [3.804, 6.419, 7.349], [4.608, 0.813, 8.983], [3.902, 3.238, 13.609], [9.15, 5.017, 10.336], [8.884, 2.026, 6.019], [8.414, 7.812, 8.887], [9.402, 3.874, 7.929], [4.685, 5.792, 8.541], [0.396, 0.261, 5.894], [1.734, 3.529, 10.325], [0.888, 5.469, 12.115], [2.661, 4.949, 5.46], [9.754, 5.168, 8.834], [0.123, 4.007, 5.661], [4.285, 0.826, 11.683], [6.374, 3.43, 11.656], [2.62, 6.914, 13.355], [7.746, 7.264, 10.292], [7.172, 8.71, 6.342], [1.618, 6.952, 12.068], [5.559, 2.809, 10.405], [8.358, 9.813, 5.973], [4.127, 9.036, 5.849], [3.829, 6.07, 5.767], [2.122, 2.226, 5.466], [4.157, 7.403, 13.414], [5.221, 1.196, 10.432], [5.762, 9.239, 5.676], [9.595, 8.824, 9.266], [7.387, 3.63, 15.012], [7.46, 2.972, 16.924], [3.012, 4.055, 12.559], [4.017, 8.97, 20.93], [0.516, 5.089, 22.41], [2.264, 1.134, 22.033], [5.977, 5.172, 15.264], [7.513, 3.726, 20.94], [3.983, 8.126, 16.664], [2.266, 6.386, 22.038], [9.256, 5.136, 20.458], [7.518, 7.534, 22.464], [9.253, -0.114, 20.447], [0.515, 7.532, 22.46], [4.015, 9.148, 18.645], [0.515, 3.723, 20.935], [7.488, 9.674, 18.674], [5.741, 4.09, 17.006], [8.909, 1.49, 17.206], [5.768, 7.856, 20.649], [5.975, 1.504, 16.887], [2.264, 5.135, 20.454], [0.451, 3.92, 18.858], [0.668, 7.792, 16.911], [7.513, 2.281, 22.462], [7.515, 8.972, 20.93], [9.262, 2.61, 20.646], [9.107, 5.318, 18.443], [9.264, 7.856, 20.646], [0.514, 8.971, 20.931], [7.51, -0.161, 22.404], [3.948, 1.267, 18.496], [7.277, 7.824, 16.535], [10.614, 6.964, 15.217], [9.261, 1.135, 22.032], [5.764, 2.609, 20.648], [2.306, 0.009, 18.244], [5.767, 5.138, 20.456], [2.125, 3.752, 16.946], [4.222, 8.54, 14.605], [0.292, 2.708, 17.184], [3.091, 1.812, 13.917], [4.017, -0.164, 22.403], [2.267, 2.606, 20.643], [0.516, 2.279, 22.455], [9.39, -0.198, 18.247], [5.762, -0.114, 20.444], [4.016, 7.531, 22.46], [7.758, 3.782, 18.772], [2.266, 7.856, 20.646], [7.719, 6.228, 15.408], [5.767, 6.385, 22.043], [2.182, 9.175, 16.674], [4.07, 2.907, 17.166], [5.763, 1.132, 22.033], [5.468, 6.773, 16.514], [2.684, 6.684, 17.197], [0.507, -0.162, 22.403], [5.625, 0.04, 18.326], [0.63, 1.108, 18.334], [2.141, 5.144, 18.373], [0.374, 6.343, 18.226], [8.063, 6.883, 18.116], [0.588, 9.132, 18.765], [7.512, 5.089, 22.42], [9.264, 6.386, 22.042], [4.012, 2.278, 22.462], [4.015, 3.723, 20.937], [2.262, -0.116, 20.45], [3.81, 4.009, 18.799], [4.015, 5.088, 22.412], [5.653, 9.363, 16.706], [9.439, 8.985, 16.699], [1.17, 0.059, 14.187], [5.423, 3.136, 12.986], [9.586, 4.761, 14.246], [7.369, 8.909, 14.839], [5.843, 0.021, 14.303], [2.634, 1.207, 16.364], [9.53, 8.786, 13.793], [4.19, 3.796, 15.094], [1.866, 0.45, 11.799]]}, "run_times": ["melt and quench of 2 cells with the learned potential PET-MAD, 64 runs (154 atoms): 1,925 to 4,629 s each on 4 vCPUs (AMD EPYC, Intel Xeon).", "r²SCAN relaxation, 128 runs (154 atoms): 229 to 1,231 s each on 16 vCPUs (AMD EPYC, Intel Xeon).", "HSE06 single point, 4 runs (154 atoms): 626 to 1,275 s each on 16 vCPUs (AMD EPYC)."]}